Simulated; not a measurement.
{"material": "P-4m2 InGaP₂(100) [zincblende (110)] on Pnma GeSe(001)", "family": "junctions of semiconductors and insulators", "design": {"substrate": "GeSe", "film": "InGaP2", "fit": 1}, "method": "One abrupt interface between two stoichiometric slabs in vacuum, at 0 K, with the film strained to the substrate. Indices are on the axes of each space group's standard setting. Each crystal was relaxed beforehand in r²SCAN+rVV10 in VASP. The learned potential PET-MAD ranked its faces and endings, and with D3 chose the arrangement, and but for magnetic metals and some other magnets set the film's thinning and inner displacements and each slab's far face, which DFT holds as they are. r²SCAN+rVV10 in our DFT code (PAW, 480 eV, dipole correction) relaxed up to 6 Å on each side of the interface, and the same atoms of each slab alone, for up to three pairs of endings. The values are those of the pair with the highest work of separation less the cost of its two cuts, which is the potential's less what the bare slabs gain in DFT. Band edges are those of the unstrained bulk crystals in HSE06, plus any spin–orbit shift from r²SCAN in VASP, lined up by the atoms' potentials in each slab's middle, and followed to the interface along any field there.", "check_against_measurements": {"summary": "The valence offsets were compared with published measurements on 103 pairs, whatever face was measured, and the conduction offsets on 40, many of them derived from measured gaps. They were 0.91 and 0.93 eV off (root mean square). Half of the valence offsets were within 0.38 eV, but 19 missed by over 1 eV, and the worst by 3.9 eV. Sorted afterwards, those with a face that is said to be made neutral by a partly filled plane, or with a warning of a field, did no better than predicting no change, and those with a gap of over 6 eV were about 1.2 eV off. The work and the dipole are unchecked. About a fifth of the library was added after this comparison: most of its magnets, ordered alloys and semimetals, every crystal of over 24 atoms, and those with Pr, Nd or a noble gas.", "properties": {"valence offset": {"bar": "missed, with a mean error in a change of 0.92 eV, against a bar of 0.35 and 1.76 for predicting no change", "least_change_taken_as_resolved": "0.95 eV"}, "conduction offset": {"bar": "missed, with a mean error in a change of 0.70 eV, against a bar of 0.35 and 1.42 for predicting no change", "least_change_taken_as_resolved": "0.95 eV"}}}, "warnings": ["Under this face, InGaP₂'s ordered cell has planes with unlike shares of In and Ga, where a random alloy's are alike. So its bare levels and the values belong to this ordering and ending, and needn't be the alloy's.", "InGaP₂ is a small ordered cell, which stands for a crystal whose mixed atoms are usually disordered. Its gap and band edges may differ from a random one's by a few tenths of an eV.", "Nothing tests how far the two crystals would react in time, or whether this interface could be grown. Other faces, endings or oxygen contents can give very different values."], "caution": "Some of these results are doubtful; see the notes after them.", "substrate": {"formula": "GeSe", "space_group": "Pnma", "lattice_lengths_A": [10.904, 3.785, 4.571], "face": "(001)", "cells_in_the_ending": 1, "outer_planes_before_relaxing": "Ge, Se₂ at 1.8 Å, Ge at 2.3 Å", "on_the_relaxed_bare_face": "each element's outermost atom lies at a depth of 0.0 Å for Ge and 1.2 Å for Se", "hse06_gap_eV": 1.33, "r2scan_rvv10_gap_without_spin_orbit_coupling_eV": 1.04, "spin_orbit_coupling_included": true, "bare_ionisation_energy_eV": 4.86, "bare_electron_affinity_eV": 3.53}, "film": {"formula": "InGaP2", "space_group": "P-4m2", "lattice_lengths_A": [3.985, 3.985, 5.709], "face": "(100)", "cells_in_the_ending": 1, "outer_planes_before_relaxing": "InP, GaP at 2.0 Å", "on_the_relaxed_bare_face": "each element's outermost atom lies at a depth of 0.0 Å for P, 0.6 Å for In and 2.2 Å for Ga", "note": "The lattice lengths are the unstrained crystal's, and the bare levels the strained film's.", "hse06_gap_eV": 1.78, "r2scan_rvv10_gap_without_spin_orbit_coupling_eV": 1.39, "spin_orbit_coupling_included": true, "bare_ionisation_energy_eV": 5.26, "bare_electron_affinity_eV": 3.48}, "fit": "2 cells of InGaP₂(100) on 1 of GeSe(001), with [010] along [010], in 41.3 Å² and 88 atoms; the film is strained by −4.5% and −5.0% in the plane and +3.5% along its normal", "values": {"valence_offset_eV": 0.06, "conduction_offset_eV": 0.51, "work_of_separation_J_per_m2": 0.72, "shortest_distance_across_A": 2.36, "interface_dipole_eV": 0.46, "alignment": "between types I and II, as the two valence edges are nearly level"}, "standard_errors": {}, "definitions": {"valence_offset_eV": "The film's valence edge less the substrate's.", "conduction_offset_eV": "The film's conduction edge less the substrate's.", "work_of_separation_J_per_m2": "The energy to part the interface into two relaxed slabs, with the film still strained.", "shortest_distance_across_A": "The shortest distance between an atom of the substrate and one of the film.", "interface_dipole_eV": "How far joining raises the film's levels against the substrate's, from where a common vacuum level puts them."}, "search": ["the learned potential PET-MAD, with D3's dispersion, relaxed 32 placings of 2 pairs of endings, and has a work of separation of 0.70 J/m² for this one", "GeSe ends, before relaxing and in one cell of its face, in Ge, Se₂ at 1.8 Å, Ge at 2.3 Å", "InGaP₂ ends, before relaxing and in one cell of its face, in InP, GaP at 2.0 Å", "InGaP₂'s indices are on its ordered cell's axes, and its (100) is the (110) face of its parent zincblende"], "other_endings": ["in the same DFT with InGaP₂ ending in GaP, InP at 2.0 Å, which ranks 0.14 J/m² behind: valence offset −0.14 eV, conduction offset +0.31 eV, dipole +0.65 eV and work of separation 0.59 J/m², with a bare ionisation energy of 5.64 eV for InGaP₂ and P–Ge nearest across (its joined cell's furthest atom, of Se, moved 1.82 Å; less sure, for a rearranged joined cell)"], "bonding": "shortest distance across 2.36 Å (P–Ge, the film's atom first); contacts within 1.17 times their covalent radii and 0.7 Å of both atoms' shortest: P–Ge 2.4 per nm² at 2.36 Å, In–Se 2.4 per nm² at 2.65 Å, In–Ge 2.4 per nm² at 2.86 Å", "structure": {"cell_A": [[3.785, 0.0, 0.0], [0.0, 10.904, 0.0], [0.0, 0.0, 61.44]], "symbols": "Ge Se Se Ge Ge Se Se Ge Ge Se Se Ge Ge Se Se Ge Ge Se Se Ge Ge Se Se Ge Ge Se Se Ge Ge Se Se Ge Ge Se Se Ge Ge Se Se Ge Ga P In P Ga P In P Ga P In P Ga P In P Ga P In P Ga P In P Ga P In P Ga P In P Ga P In P Ga P In P Ga P In P Ga P In P", "substrate_atoms": 40, "positions_from_the_learned_potential_A": [[2.84, 0.51, 6.85], [0.95, 1.53, 8.21], [2.84, 9.2, 8.13], [0.94, 4.1, 8.67], [0.94, 9.58, 9.81], [2.84, 3.81, 10.34], [0.95, 7.09, 10.42], [2.84, 1.29, 10.99], [2.84, 6.82, 12.12], [0.95, 1.61, 12.68], [2.84, 9.29, 12.78], [0.95, 4.11, 13.26], [0.95, 9.56, 14.49], [2.84, 3.84, 14.97], [0.95, 7.06, 15.07], [2.84, 1.34, 15.55], [2.84, 6.8, 16.77], [0.95, 1.61, 17.25], [2.84, 9.29, 17.36], [0.95, 4.11, 17.83], [0.95, 9.56, 19.06], [2.84, 3.84, 19.54], [0.95, 7.06, 19.64], [2.84, 1.34, 20.12], [2.84, 6.8, 21.34], [0.95, 1.61, 21.82], [2.84, 9.29, 21.93], [0.95, 4.11, 22.41], [0.95, 9.56, 23.63], [2.84, 3.84, 24.11], [1.02, 7.04, 24.2], [2.74, 1.38, 24.73], [2.93, 6.73, 25.87], [0.8, 1.55, 26.45], [3.0, 9.26, 26.4], [0.53, 3.77, 27.73], [1.13, 9.66, 28.03], [2.36, 2.83, 29.2], [1.24, 7.06, 28.71], [3.2, 7.52, 30.29], [0.19, 7.25, 53.84], [2.08, 8.32, 54.59], [2.09, 9.57, 52.36], [0.2, 5.7, 52.12], [0.19, 6.91, 50.1], [2.09, 8.24, 50.19], [2.09, 9.6, 48.09], [0.19, 5.72, 48.09], [0.19, 6.88, 46.02], [2.09, 8.2, 46.03], [2.09, 9.6, 43.96], [0.19, 5.72, 43.96], [0.19, 6.88, 41.9], [2.09, 8.2, 41.9], [2.09, 9.6, 39.84], [0.19, 5.72, 39.84], [0.19, 6.88, 37.77], [2.09, 8.2, 37.78], [2.07, 9.63, 35.73], [0.21, 5.67, 35.77], [0.13, 6.89, 33.79], [2.03, 8.21, 33.68], [2.32, 9.78, 31.72], [0.01, 5.74, 31.72], [0.19, 1.8, 53.84], [2.08, 2.87, 54.59], [2.09, 4.12, 52.36], [0.2, 0.25, 52.12], [0.19, 1.46, 50.1], [2.09, 2.79, 50.19], [2.09, 4.14, 48.09], [0.19, 0.27, 48.09], [0.19, 1.43, 46.02], [2.09, 2.75, 46.03], [2.09, 4.14, 43.96], [0.19, 0.27, 43.96], [0.19, 1.43, 41.9], [2.09, 2.75, 41.9], [2.09, 4.14, 39.84], [0.19, 0.27, 39.84], [0.19, 1.43, 37.77], [2.09, 2.75, 37.78], [2.11, 4.09, 35.67], [0.18, 0.3, 35.7], [0.26, 1.37, 33.56], [2.13, 2.74, 33.57], [1.94, 4.11, 31.46], [0.41, 0.44, 31.43]], "relaxed_positions_A": [[2.84, 0.51, 6.85], [0.95, 1.53, 8.21], [2.84, 9.2, 8.13], [0.94, 4.1, 8.67], [0.94, 9.58, 9.81], [2.84, 3.81, 10.34], [0.95, 7.09, 10.42], [2.84, 1.29, 10.99], [2.84, 6.82, 12.12], [0.95, 1.61, 12.68], [2.84, 9.29, 12.78], [0.95, 4.11, 13.26], [0.95, 9.56, 14.49], [2.84, 3.84, 14.97], [0.95, 7.06, 15.07], [2.84, 1.34, 15.55], [2.84, 6.8, 16.77], [0.95, 1.61, 17.25], [2.84, 9.29, 17.36], [0.95, 4.11, 17.83], [0.95, 9.56, 19.06], [2.84, 3.84, 19.54], [0.95, 7.06, 19.64], [2.84, 1.34, 20.12], [2.84, 6.8, 21.34], [0.95, 1.61, 21.82], [2.84, 9.29, 21.93], [0.95, 4.11, 22.41], [0.95, 9.56, 23.63], [2.84, 3.84, 24.11], [1.02, 7.04, 24.19], [2.72, 1.38, 24.74], [2.93, 6.73, 25.87], [0.8, 1.56, 26.45], [3.02, 9.26, 26.4], [0.58, 3.8, 27.7], [1.15, 9.58, 28.07], [2.41, 2.84, 29.17], [1.25, 7.0, 28.7], [3.22, 7.53, 30.3], [0.19, 7.28, 53.86], [2.09, 8.35, 54.61], [2.09, 9.6, 52.37], [0.2, 5.73, 52.14], [0.2, 6.94, 50.12], [2.09, 8.27, 50.2], [2.09, 9.63, 48.1], [0.19, 5.75, 48.1], [0.19, 6.91, 46.04], [2.09, 8.23, 46.04], [2.09, 9.63, 43.98], [0.19, 5.75, 43.98], [0.19, 6.91, 41.91], [2.09, 8.23, 41.92], [2.09, 9.63, 39.85], [0.19, 5.75, 39.85], [0.19, 6.91, 37.79], [2.09, 8.23, 37.79], [2.07, 9.65, 35.74], [0.21, 5.69, 35.78], [0.13, 6.9, 33.79], [2.04, 8.24, 33.67], [2.3, 9.83, 31.73], [0.01, 5.74, 31.72], [0.19, 1.82, 53.86], [2.09, 2.9, 54.61], [2.09, 4.15, 52.37], [0.2, 0.28, 52.14], [0.2, 1.49, 50.12], [2.09, 2.81, 50.2], [2.09, 4.17, 48.1], [0.19, 0.3, 48.1], [0.19, 1.46, 46.04], [2.09, 2.77, 46.04], [2.09, 4.17, 43.98], [0.19, 0.3, 43.98], [0.19, 1.46, 41.91], [2.09, 2.77, 41.92], [2.09, 4.17, 39.85], [0.19, 0.3, 39.85], [0.19, 1.46, 37.79], [2.09, 2.77, 37.79], [2.11, 4.11, 35.67], [0.18, 0.33, 35.71], [0.24, 1.37, 33.55], [2.11, 2.75, 33.57], [1.94, 4.11, 31.45], [0.39, 0.47, 31.4]], "largest_force_eV_per_A": 0.012}, "notes_on_the_results": {"warnings": ["The calculated cell of GeSe differs in shape from its measured one by over 5%, so the fit and the strains may not be the real crystal's."]}, "run_times": ["structure search with the learned potential PET-MAD and D3 (88 atoms): 168 s on 16 vCPUs (AMD EPYC).", "r²SCAN+rVV10 potentials and edges of a bulk crystal in our DFT code, 2 runs (4 to 8 atoms): 5 to 7 s each on 16 vCPUs (AMD EPYC).", "HSE06 band edges of a bulk crystal in our DFT code, 2 runs (4 to 8 atoms): 8 to 10 s each on 16 vCPUs (AMD EPYC).", "r²SCAN+rVV10 relaxation of a slab in our DFT code, 5 runs (40 to 88 atoms): 35 to 351 s each on 16 vCPUs (AMD EPYC, Intel Xeon).", "r²SCAN+rVV10 single point of a slab in our DFT code, 5 runs (40 to 88 atoms): 18 to 291 s each on 16 vCPUs (AMD EPYC)."]}